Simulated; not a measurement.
{"formula": "Y5Ni3", "space_group": "P6_3/mcm", "property": "relaxed structure and formation energy", "method": {"name": "r²SCAN", "program": "dft", "known_error": "On alloys and other crystals with few anions or none in our tests, it missed measured formation enthalpies by 0.05 eV per atom and volumes by 1.5% on average. Its competing phases and elements may have used any of our builds. Put on one zero, their energies agreed within 0.13 meV per atom in nine of ten, but about one magnetic run in fifty ended in another state."}, "notes": ["A learned potential took the relaxation's first steps, and DFT finished it. No distortion of lower symmetry was looked for, except any that an order of spins or orbitals brings, so the crystal may be unstable against one.", "The hull is built from a list of measured and predicted phases of these elements, in the same method. Most of those were relaxed by a learned potential and then loosely by DFT, which in a few left the potential's cell as it was.", "In our tests the cohesive energies of 22 transition metals missed by 0.4 eV per atom on average, and a compound carries its elements' errors in proportion.", "The states at the Fermi level are averaged over about 0.1 eV.", "A label such as Y1 counts that element's sites, in the structure's order.", "The formation energy is relative to hcp Y (ferromagnetic in r²SCAN, unlike the real metal; the moments lower that metal by about 40 meV per Y atom) and ferromagnetic fcc Ni.", "Our list of phases has no other structure of this formula, so none was compared."], "structure": {"cell": {"a": 8.194, "c": 6.214}, "sites": [["Y", "4d", "1/3", "2/3", 0], ["Y", "6g", 0.2486, 0, 0.25], ["Ni", "6g", 0.6016, 0, 0.25]], "relaxed_in": "r²SCAN", "before_relaxation": {"source": "a guess, made by putting other elements into another crystal's structure, and relaxing or resizing it with learned potentials", "space_group": "P6_3/mcm", "cell": {"a": 8.069, "c": 6.479}, "sites": [["Y", "4d", "1/3", "2/3", 0], ["Y", "6g", 0.2502, 0, 0.25], ["Ni", "6g", 0.6047, 0, 0.25]]}}, "values": {"formation_energy_eV_per_atom": -0.203, "energy_above_hull_meV_per_atom": 87, "cohesive_energy_eV_per_atom": 4.52, "band_gap_eV": 0.0, "states_at_fermi_level_per_eV_per_atom": 0.96, "unenhanced_sommerfeld_coefficient_mJ_per_K2_per_mol_of_atoms": 2.26, "density_g_per_cm3": 5.7, "volume_Å3_per_atom": 22.58, "magnetic_order": "none", "dimensions_of_bonding": 3, "is_polar": false, "nearest_neighbours_Å": {"Y–Ni": 2.86}, "neighbours": {"Y1": "6 Ni at 2.95 Å and 8 Y (2 at 3.11 and 6 at 3.50 Å)", "Y2": "5 Ni (2 at 2.86, 1 at 2.89 and 2 at 3.34 Å) and 6 Y (4 at 3.50 and 2 at 3.53 Å)", "Ni": "9 Y (7 at 2.86 to 2.95 and 2 at 3.34 Å)"}, "shortest_distances_of_other_pairs_Å": {"Ni–Ni": 3.53}, "lowest_mixture_of_other_formulas": [{"formula": "Y3Ni", "space_group": "Pnma", "share_of_atoms": 0.5, "formation_energy_eV_per_atom": -0.206, "structure_is_from": "the Materials Project"}, {"formula": "YNi", "space_group": "Pnma", "share_of_atoms": 0.5, "formation_energy_eV_per_atom": -0.374, "structure_is_from": "the Materials Project"}], "energy_above_that_mixture_meV_per_atom": 87}, "notes_on_the_results": {"notes": ["The relaxed crystal is itself among the listed phases, one built by analogy with a form of Y₅Pt₃.", "No lower state came from starting with parallel or opposed spins."]}, "run_times": {"relaxation_and_ground_state": ["The learned potential PET-OMat, first guess at the structure, which DFT may not use (16 atoms): 10 s on 4 vCPUs (AMD EPYC).", "r²SCAN single point, 11 runs (16 atoms): from 14 s (36 k-points, spin-polarised) to 60 s (150 k-points, spin-polarised, light settings) on 4 vCPUs (AMD EPYC), summing to 6.5 min.", "r²SCAN single point, 7 runs (spin-polarised, light settings): from 25 s (16 atoms, 150 k-points) to 2.1 min (32 atoms, 108 k-points) on 16 vCPUs (Intel Xeon), summing to 6.0 min.", "r²SCAN relaxation (16 atoms, 150 k-points, 5 steps): 17 s on 16 vCPUs (Intel Xeon).", "r²SCAN single point with band energies (16 atoms, 175 k-points, bands at 78 k-points): 14 s on 16 vCPUs (Intel Xeon).", "Together these used 2.2 vCPU-hours."]}}